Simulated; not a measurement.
{"material": "amorphous Si₉₅Al₅ oxynitride with 24% N", "family": "silicate glasses and oxynitrides", "design": {"base": "Si", "second": "Al", "second_percent": 5, "third": null, "third_percent": 0, "fourth": null, "fourth_percent": 0, "nitrogen": 24}, "nominal_atomic_percent": {"Al": 1.81, "N": 15.32, "O": 48.5, "Si": 34.38}, "method": "One cell of this glass, which learned potentials quenched from the melt and DFT then relaxed. One cell's values scatter about the glass's. Springs kept the hot anions from pairing. So fast a quench leaves more disorder than a real glass has, and the composition may really crystallise or unmix. VASP then calculated the cells in r²SCAN+rVV10 at one k-point, without spin. A cell counts as relaxed if no force is over 0.15 eV/Å. A learned potential proposes how the ions follow a strain or a field, and directions in which it slides are pinned. That can leave one cell's modulus a fifth too high. The moduli are Voigt's averages, an upper bound. Neighbours are counted within 1.32 times the cation's usual distance to its three nearest anions, and their means are over the cations. The mean bond length averages each kind of bond's median. The formation energy is from the elements' crystals and molecules, whose runs had their own cutoff and k-meshes, with no correction. The electrons' responses are plain r²SCAN's. The spectrum is of independent electrons on a finer mesh, with the empty bands raised by HSE06's shift. Tauc's line is fitted where α is 30,000 to 200,000 per cm, and no gap is given where it ends well below the cells' lowest transitions. The index is at 633 nm, from ε∞ in a finite field, with that spectrum's dispersion.", "check_against_measurements": {"summary": "Against measurements on dense films and bulk glasses of oxides and oxynitrides, this method's mean error, and its root-mean-square error in a change, were: density 1% low and 5% (45 cases); Young's modulus 18% low and 21% (29 cases); index 1% high and 3% (34 cases); dielectric constant κ 3% low and 37% (76 cases); Tauc gap 13% low and 23% (31 cases, and 1 with no value). Over amorphous materials of all sorts, they were 1% high and 2% for 50 bond lengths, and 1% high and 13% for 53 coordination numbers. No formation energy or thermal conductivity was compared.", "properties": {"density": {"bar": "met", "least_change_taken_as_resolved": "12%"}, "Young's modulus": {"bar": "missed, with an error in a change of 21% (23% among films), against a bar of 11% and 64% for predicting no change", "least_change_taken_as_resolved": "26%"}, "refractive index": {"bar": "missed, with an error in a change of 4.1% among films, against a bar of 3.5% and 19% for predicting no change", "least_change_taken_as_resolved": "7%"}, "dielectric constant κ": {"bar": "missed, with an error in a change of 37% (45% among films), against a bar of 15% and 90% for predicting no change", "least_change_taken_as_resolved": "57%"}, "Tauc gap": {"bar": "missed, with an error in a change of 23%, against a bar of 9% and 39% for predicting no change", "least_change_taken_as_resolved": "26%"}, "mean bond length": {"bar": "missed, with an error in a change of 2.7% among films, against a bar of 2% and 22% for predicting no change", "least_change_taken_as_resolved": "4%"}, "mean coordination number": {"bar": "missed, with an error in a change of 13% (15% among films), against a bar of 10% and 69% for predicting no change", "least_change_taken_as_resolved": "17%"}}}, "atoms_in_the_cell": {"Al": 2, "N": 16, "O": 51, "Si": 36}, "density_g_per_cm3": 2.634, "youngs_modulus_gpa": 116.608, "mean_coordination": 4.0, "mean_bond_length_angstrom": 1.667, "formation_energy_ev_per_atom": -2.42, "bulk_modulus_gpa": 73.099, "shear_modulus_gpa": 47.243, "failures": [], "structure_from_the_learned_potential": {"cubic_cell_side_angstrom": 11.026, "positions_angstrom": {"Al": [[0.471, 4.511, 4.601], [7.195, 7.988, 6.008]], "N": [[1.838, 5.221, 0.291], [0.049, 3.436, 9.881], [10.687, 3.072, 5.524], [1.906, 1.493, 9.494], [6.843, 5.363, 2.259], [5.785, 3.588, 8.302], [6.731, 4.969, 10.485], [8.329, 3.151, 9.367], [7.929, 3.278, 6.475], [4.471, 5.337, 1.224], [7.146, 2.805, 1.118], [9.885, 5.808, 5.245], [3.413, 8.133, 7.483], [5.725, 6.79, 8.54], [0.361, 4.609, 2.696], [10.417, 1.854, 8.019]], "O": [[4.775, 1.34, 1.905], [3.708, 0.334, 10.853], [7.017, 9.992, 3.23], [0.373, 9.618, 3.524], [7.352, 9.676, 5.777], [10.053, 8.578, 5.635], [1.627, 1.207, 6.784], [3.916, 5.653, 6.887], [0.595, 7.366, 1.874], [10.201, 9.544, 1.128], [5.545, 0.414, 4.638], [4.886, 5.634, 4.003], [8.379, 7.237, 7.02], [4.195, 8.611, 10.022], [4.253, 9.686, 3.332], [1.671, 5.057, 5.726], [4.146, 1.269, 7.964], [7.814, 1.135, 4.914], [6.177, 7.376, 0.139], [1.624, 8.136, 9.618], [2.549, 5.964, 2.894], [7.158, 1.034, 8.211], [8.854, 3.582, 3.11], [1.389, 9.232, 5.889], [3.072, 1.037, 3.855], [2.527, 10.223, 8.181], [9.866, 4.626, 7.631], [5.504, 2.396, 6.055], [2.198, 1.728, 1.423], [3.162, 3.358, 7.158], [5.776, 7.737, 2.72], [1.698, 5.097, 8.475], [3.596, 3.083, 10.855], [6.48, 9.438, 9.18], [10.235, 8.915, 9.641], [9.299, 4.302, 0.578], [7.51, 6.832, 4.447], [5.551, 9.914, 1.108], [10.774, 0.507, 10.505], [5.533, 7.565, 5.942], [10.656, 0.214, 5.601], [6.16, 0.774, 10.517], [11.016, 7.31, 7.645], [4.099, 5.228, 9.66], [3.525, 3.491, 3.008], [3.674, 10.377, 5.824], [9.436, 8.153, 3.289], [9.267, 5.981, 2.443], [8.442, 10.64, 10.258], [6.512, 3.247, 3.915], [10.85, 6.23, 9.96]], "Si": [[9.434, 4.094, 6.134], [9.912, 10.15, 10.666], [2.517, 4.85, 7.066], [5.665, 5.101, 9.165], [9.092, 6.671, 3.845], [10.705, 8.642, 2.386], [6.936, 2.484, 5.271], [0.247, 1.722, 9.537], [6.086, 5.823, 0.78], [2.979, 8.707, 9.018], [9.889, 7.198, 6.501], [7.854, 3.708, 10.952], [1.28, 5.834, 1.881], [7.29, 2.715, 8.094], [7.069, 10.973, 9.476], [6.222, 6.377, 3.452], [5.672, 9.326, 2.598], [0.051, 9.739, 5.125], [5.751, 8.063, 9.747], [2.749, 9.415, 6.642], [7.274, 3.63, 2.525], [2.577, 0.931, 8.067], [4.08, 10.91, 4.37], [3.467, 4.704, 0.022], [3.386, 1.949, 2.544], [4.682, 7.024, 7.175], [7.019, 10.768, 4.671], [5.122, 0.372, 0.633], [2.806, 1.675, 10.924], [0.039, 1.612, 6.415], [9.851, 3.396, 8.694], [3.901, 5.072, 2.827], [0.111, 7.646, 9.228], [0.863, 4.95, 9.903], [9.777, 4.476, 2.116], [4.633, 2.729, 7.362]]}}, "structure_relaxed_by_dft": {"cubic_cell_side_angstrom": 10.989, "positions_angstrom": {"Al": [[0.504, 4.471, 4.567], [7.173, 7.953, 6.018]], "N": [[1.839, 5.223, 0.295], [0.059, 3.428, 9.849], [10.661, 3.057, 5.489], [1.906, 1.477, 9.46], [6.835, 5.342, 2.258], [5.759, 3.577, 8.28], [6.72, 4.955, 10.455], [8.3, 3.146, 9.324], [7.897, 3.294, 6.433], [4.465, 5.318, 1.237], [7.122, 2.759, 1.106], [9.848, 5.779, 5.228], [3.37, 8.066, 7.47], [5.721, 6.776, 8.501], [0.375, 4.586, 2.682], [10.392, 1.86, 7.984]], "O": [[4.758, 1.356, 1.91], [3.693, 0.315, 10.846], [7.027, 9.957, 3.246], [0.361, 9.586, 3.509], [7.352, 9.643, 5.8], [9.998, 8.526, 5.608], [1.617, 1.166, 6.749], [3.931, 5.601, 6.862], [0.586, 7.353, 1.866], [10.136, 9.519, 1.116], [5.537, 0.402, 4.652], [4.879, 5.618, 4.01], [8.349, 7.19, 7.029], [4.186, 8.58, 9.994], [4.257, 9.671, 3.285], [1.678, 5.047, 5.7], [4.145, 1.236, 7.927], [7.804, 1.141, 4.908], [6.175, 7.364, 0.135], [1.6, 8.12, 9.62], [2.545, 5.981, 2.896], [7.145, 1.034, 8.133], [8.819, 3.57, 3.111], [1.359, 9.185, 5.879], [3.06, 1.034, 3.865], [2.513, 10.172, 8.157], [9.846, 4.613, 7.596], [5.477, 2.403, 6.03], [2.175, 1.733, 1.426], [3.128, 3.325, 7.156], [5.778, 7.715, 2.701], [1.698, 5.103, 8.452], [3.581, 3.077, 10.806], [6.447, 9.423, 9.117], [10.166, 8.893, 9.589], [9.277, 4.268, 0.574], [7.485, 6.8, 4.454], [5.611, 9.917, 1.09], [10.737, 0.498, 10.458], [5.503, 7.56, 5.913], [10.592, 0.2, 5.586], [6.111, 0.817, 10.423], [0.005, 7.286, 7.619], [4.097, 5.235, 9.634], [3.477, 3.494, 3.024], [3.663, 10.29, 5.795], [9.371, 8.137, 3.266], [9.253, 5.961, 2.433], [8.385, 10.626, 10.228], [6.463, 3.216, 3.88], [10.791, 6.212, 9.94]], "Si": [[9.412, 4.087, 6.094], [9.854, 10.126, 10.621], [2.512, 4.831, 7.048], [5.661, 5.094, 9.133], [9.061, 6.649, 3.835], [10.648, 8.622, 2.37], [6.906, 2.484, 5.242], [0.252, 1.718, 9.501], [6.081, 5.815, 0.783], [2.958, 8.667, 9.004], [9.855, 7.151, 6.489], [7.826, 3.677, 10.914], [1.28, 5.829, 1.879], [7.264, 2.715, 8.05], [7.031, 10.956, 9.409], [6.209, 6.358, 3.445], [5.691, 9.308, 2.577], [0.029, 9.698, 5.108], [5.743, 8.044, 9.706], [2.726, 9.35, 6.62], [7.242, 3.599, 2.501], [2.57, 0.914, 8.034], [4.073, 10.863, 4.358], [3.464, 4.699, 0.025], [3.362, 1.95, 2.552], [4.666, 6.992, 7.148], [7.018, 10.73, 4.688], [5.13, 0.403, 0.627], [2.796, 1.664, 10.892], [0.032, 1.6, 6.384], [9.824, 3.392, 8.667], [3.884, 5.068, 2.835], [0.095, 7.624, 9.205], [0.859, 4.944, 9.878], [9.755, 4.45, 2.111], [4.611, 2.712, 7.345]]}}, "run_times": ["melt and quench on the learned potential PET-MAD-S 1.6 (with VASP's single points, to correct its pressure), 6 runs (100 to 105 atoms): 6,913 to 9,561 s each on 4 vCPUs (AMD EPYC).", "r²SCAN+rVV10 relaxation in VASP, 6 runs (100 to 105 atoms): 264 to 548 s each on 16 vCPUs (AMD EPYC).", "r²SCAN response to a field in VASP, 4 runs (100 to 105 atoms): 899 to 1,549 s each on 16 vCPUs (AMD EPYC).", "r²SCAN+rVV10 force constants in VASP, 4 runs (100 to 105 atoms): 380 to 867 s each on 16 vCPUs (AMD EPYC, Intel Xeon).", "r²SCAN+rVV10 elastic constants in VASP, 6 runs (100 to 105 atoms): 645 to 1,072 s each on 16 vCPUs (AMD EPYC).", "HSE06 levels in VASP, 4 runs (100 to 105 atoms): 84 to 192 s each on 16 vCPUs (AMD EPYC).", "r²SCAN optical spectrum in VASP, 4 runs (100 to 105 atoms): 415 to 784 s each on 16 vCPUs (AMD EPYC).", "r²SCAN response to a field in VASP (again, by damped steps, as the Born charges had missed their sum rule), 2 runs (100 to 102 atoms): 1,937 to 1,994 s each on 16 vCPUs (AMD EPYC)."]}